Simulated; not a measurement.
{"reaction": "[Cu(C₂H₃N₃)(H₂O)₅]²⁺ + e⁻ ⇌ [Cu(C₂H₃N₃)(H₂O)₂]⁺ + 3 H₂O", "what": "Reduction of Cu(II) with 1 × 1,2,3-triazole, at a net charge of +2, to Cu(I), with no proton", "ligand": {"name": "1,2,3-triazole", "as_a_neutral_molecule": "C₂H₃N₃", "SMILES_without_its_movable_protons,_and_with_its_donors_numbered": "c1c[n-:1][n:2][n:3]1"}, "about": "An equilibrium in water at 25 °C and infinite dilution, of the sort that decides what wet etches, cleans and polishes dissolve and keep in solution. A complex here has one central atom, and is given in its lowest form found, with whatever number of bound waters that has. Ions and ligands are crossed to fill series, so many of these species would really precipitate, polymerise or react further, or form too slowly to be seen, and none of that is considered.", "series": ["Reduction of M(II) with 1 × 1,2,3-triazole, at a net charge of +2, to M(I), with no proton", "Reduction of Cu(II) with 1 × L, at a net charge of +2, to Cu(I), with no proton", "Reduction of Cu(II) with n × 1,2,3-triazole, at a net charge of +2, to Cu(I), with no proton", "Reduction of Cu(II) with 1 × 1,2,3-triazole, at a net charge of q, to Cu(I), with no proton"], "method": {"solvent": "There are two models of the water, both inside a continuum. The fuller one gives each solute 12 explicit outer waters, beyond any that are bound to its centre. The other has no outer waters. The continuum has no hydrogen bonds, and hydrates small or highly charged ions too weakly, so without outer waters a reaction that neutralises charge is often too favourable by many powers of ten.", "structures": "The learned potential OrbMol-v2, with a cheap continuum and corrections from DFT, searched the number of bound waters, the donors, the protons' places, the shape and the conformation. The lowest forms were then relaxed in B3LYP-D4 by PySCF, in C-PCM water with SMD's radii, with def2-SVP on H to F, def2-TZVP on heavier atoms (less the main groups' f functions), and diffuse functions on N, chalcogens and halogens. They were ranked by their free energy in ωB97M-V, the main method, less 8 kJ/mol for each bound water, which is our estimate of its gain from outer waters. The lowest was given outer waters, as were any close second and any likely form with one or two more bound waters, which may last only among outer ones. The lowest of those was then taken, by that method and the potential's vibrations, or by DFT's own where those were in doubt. It's used in every method. The model with no outer waters uses the form from which that cluster was begun, which needn't be its own lowest. Except under its clusters, a species is described below as it is with no outer waters.", "outer_waters": "The learned potential searched about 250 arrangements of the outer waters on that form, and B3LYP-D4 relaxed the whole of the likeliest cluster in which the solute keeps its protons and ligands. Its vibrations are from one-sided differences of DFT's forces, less the potential's estimate of their anharmonic error. A solute X has the chemical potential of X(H₂O)₁₂, less that of (H₂O)₁₂ at a twelfth of the liquid's concentration. One minimum so stands for the liquid's many arrangements. Bound waters may come off as it relaxes, which leaves more than 12 outer ones, and those further ones are subtracted at water's own chemical potential. The solute's conformation isn't searched again among the waters, so it may keep an inner hydrogen bond that they would really open. A free ligand, or an ion with only water's ligands, usually has the mean of two or three independent searches. Any CCSD(T) value with outer waters is ωB97M-V's, plus what CCSD(T) changes in the reaction without them, in which each proton is for this counted as H₃O⁺ less H₂O. There is none if a species has another form among the waters.", "free_energies": "All methods share the terms for nuclear motion: a rigid rotor with B3LYP-D4's unscaled harmonic vibrations, from differences of its forces, with Grimme's free-rotor entropy for modes under about 100 cm⁻¹. Small imaginary wavenumbers, which waters' nearly free turns often give, count as real. The terms include the spin's multiplicity and the symmetry number, which for a complex and its clusters is that of its donors on the nearest ideal polyhedron, halved if it's chiral and its ligand isn't. A linear complex has the whole molecule's, if that is larger. Other forms, conformers and orbital degeneracy aren't counted. Solutes are at 1 mol/L, and water is the pure liquid.", "energies": "Final energies are single points by PySCF, in the def2-TZVPD basis with density fitting, in SMD's continuum of water at 25 °C, with SMD18's radii for Br and I and at least 2 Å for each metal. Elements past Kr have def2's scalar-relativistic core potentials, and there is no other relativity, no spin–orbit coupling and no counterpoise correction. The second continuum is C-PCM, with 1.2 times the van der Waals radii (1.32 Å for H, and at least 2.4 Å for metals) and no surface tensions. The values in a vacuum are on the same structures. There most ions with two or more negative charges don't bind their last electrons, which only the basis holds in. Open shells are unrestricted. Several fillings of the centre's open shell were tried where its levels lie close.", "water": "With outer waters, a water molecule's chemical potential is the step from (H₂O)₁₂ to (H₂O)₁₃, by the means of about 16 searches of each. Without them, it's that of one molecule in the continuum, at 55.34 mol/L.", "protons": "With outer waters, the proton's chemical potential is calculated, as the step from (H₂O)₁₂ to H⁺(H₂O)₁₂. Without them it isn't calculated: its hydration free energy is −1112.5 kJ/mol, which Tissandier and colleagues derived from measurements (as given by Kelly, Cramer and Truhlar, J. Phys. Chem. B 111, 408).", "electrons": "The electron is at the standard hydrogen electrode, with H₂ gas at 1 bar calculated in the same method.", "properties": "Charges, spins and Wiberg's bond orders are of ωB97M-V's orbitals in SMD, in intrinsic atomic orbitals that are built on the free atoms' Hartree–Fock orbitals. The frontier levels are that calculation's too, where the lowest empty one is often a diffuse state, and the dipole is about the centre of mass.", "tests": "Of 464 species that were searched again with twice the starts, 13 came out over 14 kJ/mol lower with outer waters, which is 2.5 powers of ten in a constant, and 13 as much higher. The largest fall was 25 kJ/mol. Of 925 searches of outer waters on ions that had several, 1 ended over 25 kJ/mol above their middle one, or the lower of two. Such a stray is left out, but wouldn't be noticed in a complex with a ligand, which nearly always has only one. In 189 reactions with no outer waters, ωB97M-V/def2-QZVPPD was 2.9 kJ/mol from the main method on average (4.2% of their free energies' mean size). In 189 reactions with no outer waters, ωB97M-V by Psi4 was 0.9 kJ/mol from the main method on average (1.3% of their free energies' mean size).", "runs": "The runs below include those on rival forms, whose warnings needn't apply to the forms that are used."}, "results": [{"model": "with 12 outer waters", "equation": "[Cu(C₂H₃N₃)(H₂O)₅]²⁺ + e⁻ ⇌ [Cu(C₂H₃N₃)(H₂O)₂]⁺ + 3 H₂O", "known_error": "Against 76 potentials that were measured, or follow from measured constants, ωB97M-V's values with 12 outer waters were 0.20 V off on average (34% of their mean size), with a mean error of +0.12. The other methods' average misses were: PBE0-D3(BJ) 0.19, r²SCAN-D4 0.31, CCSD(T) 0.08 (on 12). Between like-charged cases that differ only in the ion or the ligand, the 104 changes were off by 35% of their measured mean size, and 96% of the 83 of 0.2 V or more had the right sign. Within one oxidation state, the 46 changes were off by 14% of their measured mean size, and 100% of the 35 of 0.2 V or more had the right sign. The check of ωB97M-V, whose marks were 0.3 V, 50% and 85%, was passed. For the 13 with this case's charges, the mean error was +0.08, with a standard deviation of 0.17. For the 12 with this ion, the mean error was −0.09, with a standard deviation of 0.09. Too few have this ligand to give an error for those.", "scatter": "Independent searches of one solute's outer waters scatter by about 6 kJ/mol, which here is a standard deviation of about 0.08 in the value.", "standard potential against the hydrogen electrode, in V": {"ωB97M-V": 0.27, "PBE0-D3(BJ)": 0.52, "r²SCAN-D4": 0.24}, "agreement": "The 3 methods agree in sign, and span 0.28, or 104% of ωB97M-V's value. They share the structures and the model of the water, whose errors aren't in that spread."}, {"model": "with no outer waters", "equation": "[Cu(C₂H₃N₃)(H₂O)₅]²⁺ + e⁻ ⇌ [Cu(C₂H₃N₃)(H₂O)₂]⁺ + 3 H₂O", "known_error": "Against 76 potentials that were measured, or follow from measured constants, ωB97M-V's values with no outer waters were 0.47 V off on average (83% of their mean size), with a mean error of +0.43. The other methods' average misses were: PBE0-D3(BJ) 0.36, r²SCAN-D4 0.27, LC-ωPBE-D3(BJ) 0.44, CCSD(T) 0.29 (on 12). Between like-charged cases that differ only in the ion or the ligand, the 104 changes were off by 29% of their measured mean size, and 99% of the 83 of 0.2 V or more had the right sign. Within one oxidation state, the 46 changes were off by 18% of their measured mean size, and 100% of the 35 of 0.2 V or more had the right sign. The check of ωB97M-V, whose marks were 0.3 V, 50% and 85%, was missed. For the 13 with this case's charges, the mean error was +0.54, with a standard deviation of 0.17. For the 12 with this ion, the mean error was +0.38, with a standard deviation of 0.18. Too few have this ligand to give an error for those.", "standard potential against the hydrogen electrode, in V": {"ωB97M-V": 0.82, "PBE0-D3(BJ)": 0.66, "r²SCAN-D4": 0.48, "LC-ωPBE-D3(BJ)": 0.91}, "agreement": "The 4 methods agree in sign, and span 0.43, or 52% of ωB97M-V's value. They share the structures and the model of the water, whose errors aren't in that spread.", "in_another_continuum": {"ωB97M-V in C-PCM": 0.91}}], "free_energy's_parts_kJ_per_mol, with H₂ as the reductant": {"ωB97M-V energy in a vacuum": 675.9, "ωB97M-V SMD solvation": 467.1, "the protons' cited hydration": -1112.5, "B3LYP-D4 nuclear motion, with spin and symmetry": -110.1, "total with no outer waters": -79.5, "ωB97M-V change to the model with outer waters": 53.1, "total with 12 outer waters": -26.5}, "species": [{"species": "[Cu(C₂H₃N₃)(H₂O)₅]²⁺", "spin": "doublet", "spins_tried": ["doublet"], "ωB97M-V_⟨S²⟩": 0.751, "coordination_number": 6, "shape": "octahedral", "opposite_each_other": ["H₂O and H₂O", "H₂O and H₂O", "H₂O and ring N (like atom 1) of C₂H₃N₃"], "bonds_to_the_centre": [{"donor": "ring N (like atom 1) of C₂H₃N₃", "B3LYP-D4_lengths_Å": [1.985], "ωB97M-V_bond_orders": [0.26]}, {"donor": "H₂O", "B3LYP-D4_lengths_Å": [2.017, 2.079, 2.08, 2.313, 2.315], "ωB97M-V_bond_orders": [0.18, 0.15, 0.15, 0.07, 0.07]}], "ωB97M-V_charges_e": {"Cu": 1.45, "C₂H₃N₃": 0.19, "H₂O, on average": 0.07}, "ωB97M-V_spin_on_the_centre": 0.79, "the_ligands'_movable_protons_are_on": {"ring N (like atom 1)": 1}, "most_positive_proton": {"on": "O", "ωB97M-V_charge_e": 0.442, "B3LYP-D4_bond_length_Å": 0.973}, "ωB97M-V_levels_eV": {"highest filled": -10.513, "lowest empty": -1.016}, "ωB97M-V_dipole_D": 2.03, "ωB97M-V_SMD_solvation_energy_kJ_per_mol": -812.7, "B3LYP-D4_zero_point_energy_kJ_per_mol": 481.9, "symmetry_number": 4, "searched": {"relaxations by the learned potential": 176, "constitutions ranked by DFT": 19, "forms that DFT began to relax": 9}, "other_forms": [{"form": "[Cu(C₂H₃N₃)(H₂O)₄]²⁺", "spin": "doublet", "shape": "square pyramidal", "donors": {"ring N (like atom 1) of C₂H₃N₃": 1, "H₂O": 4}, "the_ligands'_movable_protons_are_on": {"ring N (like atom 1)": 1}, "free_energy_above_it_with_no_outer_waters_kJ_per_mol": {"ωB97M-V": 8.6, "PBE0-D3(BJ)": 5.8, "r²SCAN-D4": 9.1, "LC-ωPBE-D3(BJ)": 2.9}}, {"form": "[Cu(C₂H₃N₃)(H₂O)₃]²⁺", "spin": "doublet", "shape": "square planar", "donors": {"ring N (like atom 1) of C₂H₃N₃": 1, "H₂O": 3}, "the_ligands'_movable_protons_are_on": {"ring N (like atom 1)": 1}, "free_energy_above_it_with_no_outer_waters_kJ_per_mol": {"ωB97M-V": 27.9, "PBE0-D3(BJ)": 22.9, "r²SCAN-D4": 29.6, "LC-ωPBE-D3(BJ)": 18.1}}], "B3LYP-D4_harmonic_wavenumbers_cm⁻¹": "26i 28 40 51 72 89 90 102 108 110 113 125 139 153 170 189 195 215 217 236 294 321 345 352 383 425 431 489 531 540 628 647 659 672 714 740 820 919 975 1002 1094 1109 1197 1245 1341 1409 1476 1560 1571 1577 1580 1583 1584 3293 3309 3559 3656 3730 3741 3762 3762 3787 3802 3814 3839 3839", "B3LYP-D4_atoms_Å": "Cu 0.000 0.000 0.000; C 3.592 1.707 1.204; C 2.910 0.698 0.555; N 1.587 0.984 0.675; N 1.412 2.092 1.348; N 2.618 2.524 1.664; H 4.649 1.900 1.367; H 3.271 -0.180 0.029; O 0.059 0.996 -2.087; O -0.145 -1.240 1.949; O -1.677 -0.954 -0.589; O -1.235 1.529 0.678; O 1.205 -1.491 -0.806; H 2.720 3.389 2.199; H -0.374 1.864 -2.078; H 0.967 1.179 -2.374; H -1.054 -1.474 2.196; H 0.208 -0.775 2.723; H -1.593 -1.923 -0.587; H -1.932 -0.718 -1.497; H -0.695 2.150 1.204; H -1.935 1.212 1.273; H 0.805 -1.906 -1.589; H 1.345 -2.218 -0.175", "its_clusters_with_outer_waters": [{"hydrogen_bonds_given_to_the_outer_waters": 11, "hydrogen_bonds_taken_from_them": 5, "ωB97M-V_charge_on_them_e": 0.47, "B3LYP-D4_bonds_to_the_centre_Å": {"ring N (like atom 1) of C₂H₃N₃": [2.005], "H₂O": [2.016, 2.052, 2.091, 2.347, 2.407]}, "ωB97M-V_chemical_potential_less_that_with_no_outer_waters_kJ_per_mol": -19.5}], "the_first_cluster's_B3LYP-D4_atoms_Å": "Cu 0.000 0.000 0.000; C 3.804 1.583 0.551; C 2.828 1.005 -0.238; N 1.755 0.789 0.563; N 2.012 1.192 1.782; N 3.241 1.670 1.776; H 4.814 1.925 0.342; H 2.830 0.742 -1.291; O 0.095 1.170 -2.033; O -0.207 -1.233 2.056; O -1.777 -0.770 -0.559; O -0.964 1.628 0.890; O 1.014 -1.576 -0.837; H 3.654 2.052 2.663; H -0.823 1.360 -2.342; H 0.538 2.050 -2.020; H -1.001 -1.795 1.965; H -0.395 -0.575 2.756; H -1.962 -1.631 -0.095; H -1.857 -0.939 -1.544; H -0.966 1.524 1.872; H -1.907 1.691 0.595; H 0.964 -1.537 -1.823; H 0.710 -2.478 -0.567; O 0.350 -4.026 0.169; H 0.626 -4.853 -0.252; H 0.935 -3.897 0.959; O 0.719 -0.991 -3.471; H 0.648 -0.069 -3.114; H 1.399 -0.977 -4.161; O -2.071 -1.009 -3.200; H -2.257 -0.055 -3.325; H -1.145 -1.118 -3.503; O -0.268 1.131 3.464; H 0.653 1.275 3.151; H -0.360 1.599 4.307; O 1.008 3.749 -1.991; H 1.897 4.049 -2.233; H 0.900 3.937 -1.021; O -2.461 1.798 -2.916; H -2.921 1.843 -2.053; H -2.166 2.718 -3.124; O -3.386 1.427 -0.285; H -4.259 1.424 0.135; H -3.098 0.488 -0.347; O -1.304 4.239 -3.447; H -1.742 5.028 -3.093; H -0.464 4.160 -2.936; O 4.341 2.664 4.092; H 4.236 2.074 4.856; H 3.947 3.505 4.374; O 0.510 3.979 0.641; H -0.058 3.181 0.738; H -0.061 4.727 0.874; O 1.733 -3.145 2.339; H 1.118 -2.371 2.324; H 2.594 -2.789 2.070; O -2.044 -2.991 0.900; H -2.828 -3.554 0.974; H -1.294 -3.569 0.619"}, {"species": "[Cu(C₂H₃N₃)(H₂O)₂]⁺", "spin": "singlet", "coordination_number": 3, "shape": "T-shaped", "opposite_each_other": ["H₂O and ring N (like atom 1) of C₂H₃N₃"], "bonds_to_the_centre": [{"donor": "ring N (like atom 1) of C₂H₃N₃", "B3LYP-D4_lengths_Å": [1.917], "ωB97M-V_bond_orders": [0.26]}, {"donor": "H₂O", "B3LYP-D4_lengths_Å": [1.96, 2.338], "ωB97M-V_bond_orders": [0.17, 0.05]}], "ωB97M-V_charges_e": {"Cu": 0.73, "C₂H₃N₃": 0.15, "H₂O, on average": 0.06}, "the_ligands'_movable_protons_are_on": {"ring N (like atom 1)": 1}, "most_positive_proton": {"on": "O", "ωB97M-V_charge_e": 0.443, "B3LYP-D4_bond_length_Å": 0.972}, "ωB97M-V_levels_eV": {"highest filled": -8.99, "lowest empty": 0.557}, "ωB97M-V_dipole_D": 3.68, "ωB97M-V_SMD_solvation_energy_kJ_per_mol": -253.1, "B3LYP-D4_zero_point_energy_kJ_per_mol": 287.0, "symmetry_number": 1, "searched": {"relaxations by the learned potential": 176, "constitutions ranked by DFT": 16, "forms that DFT began to relax": 9}, "other_forms": [{"form": "[Cu(C₂H₃N₃)(H₂O)]⁺", "spin": "singlet", "shape": "linear", "donors": {"ring N (like atom 1) of C₂H₃N₃": 1, "H₂O": 1}, "the_ligands'_movable_protons_are_on": {"ring N (like atom 1)": 1}, "free_energy_above_it_with_no_outer_waters_kJ_per_mol": {"ωB97M-V": -1.4, "PBE0-D3(BJ)": -2.5, "r²SCAN-D4": 3.0, "LC-ωPBE-D3(BJ)": -4.0}}, {"form": "[Cu(C₂H₃N₃)(H₂O)₂]⁺", "spin": "singlet", "shape": "T-shaped", "donors": {"ring N (like atom 1) of C₂H₃N₃": 1, "H₂O": 2}, "the_ligands'_movable_protons_are_on": {"ring N (like atom 2)": 1}, "free_energy_above_it_with_no_outer_waters_kJ_per_mol": {"ωB97M-V": 8.1, "PBE0-D3(BJ)": 7.5, "r²SCAN-D4": 9.5, "LC-ωPBE-D3(BJ)": 7.9}}], "B3LYP-D4_harmonic_wavenumbers_cm⁻¹": "17i 32 43 73 81 151 169 172 203 253 319 405 429 456 605 641 713 730 814 912 973 1000 1094 1110 1187 1234 1317 1406 1474 1559 1572 1582 3287 3302 3566 3727 3745 3813 3820", "B3LYP-D4_atoms_Å": "Cu 0.000 0.000 0.000; C 2.961 2.052 1.955; C 2.394 1.618 0.774; N 1.285 0.897 1.104; N 1.139 0.863 2.410; N 2.145 1.556 2.913; H 3.841 2.648 2.180; H 2.701 1.772 -0.256; O -1.400 -0.637 1.760; O -1.060 -0.733 -1.477; H -1.618 -1.495 -1.246; H -0.844 -0.377 2.515; H -0.569 -1.000 -2.273; H 2.230 1.660 3.926; H -1.510 -1.597 1.853", "forms_compared_with_outer_waters": {"about": "Each is from its own search, and as DFT left it. Their free energies are by ωB97M-V and the learned potential's vibrations, and are unsure by about 10 kJ/mol. ", "forms": [{"form": "[Cu(C₂H₃N₃)(H₂O)₂]⁺", "spin": "singlet", "shape": "T-shaped", "donors": {"ring N (like atom 1) of C₂H₃N₃": 1, "H₂O": 2}, "the_ligands'_movable_protons_are_on": {"ring N (like atom 1)": 1}, "free_energy_kJ_per_mol": 0}, {"form": "[Cu(C₂H₃N₃)(H₂O)₃]⁺", "spin": "singlet", "shape": "tetrahedral", "donors": {"ring N (like atom 1) of C₂H₃N₃": 1, "H₂O": 3}, "the_ligands'_movable_protons_are_on": {"ring N (like atom 1)": 1}, "free_energy_kJ_per_mol": 5}, {"form": "[Cu(C₂H₃N₃)(H₂O)₂]⁺", "spin": "singlet", "shape": "T-shaped", "donors": {"ring N (like atom 1) of C₂H₃N₃": 1, "H₂O": 2}, "the_ligands'_movable_protons_are_on": {"ring N (like atom 2)": 1}, "free_energy_kJ_per_mol": 13}]}, "its_clusters_with_outer_waters": [{"hydrogen_bonds_given_to_the_outer_waters": 5, "hydrogen_bonds_taken_from_them": 3, "ωB97M-V_charge_on_them_e": 0.22, "B3LYP-D4_bonds_to_the_centre_Å": {"ring N (like atom 1) of C₂H₃N₃": [1.925], "H₂O": [1.97, 2.259]}, "ωB97M-V_chemical_potential_less_that_with_no_outer_waters_kJ_per_mol": -0.6}], "the_first_cluster's_B3LYP-D4_atoms_Å": "Cu 0.000 0.000 0.000; C 2.623 2.902 1.234; C 2.081 2.118 0.233; N 1.137 1.326 0.811; N 1.079 1.583 2.099; N 1.968 2.527 2.352; H 3.395 3.667 1.234; H 2.302 2.075 -0.830; O -1.734 -0.475 1.369; O -0.488 -1.324 -1.374; H -1.470 -1.475 -1.503; H -1.591 -0.023 2.230; H -0.138 -1.131 -2.287; H 2.066 2.876 3.346; H -1.609 -1.439 1.578; O -0.859 0.541 3.841; H -0.631 -0.395 4.065; H -0.110 0.872 3.288; O -2.513 -0.987 -4.432; H -2.969 -0.158 -4.642; H -2.821 -1.233 -3.527; O -4.111 -3.517 1.238; H -4.824 -3.852 1.802; H -4.333 -2.578 1.031; O -4.243 -0.888 0.445; H -4.905 -0.201 0.613; H -3.394 -0.572 0.847; O 0.164 -0.747 -3.906; H 0.638 -1.444 -4.384; H -0.777 -0.814 -4.211; O -0.443 -2.142 4.310; H 0.480 -2.425 4.392; H -0.769 -2.563 3.480; O -1.454 -3.119 1.932; H -2.382 -3.392 1.754; H -0.907 -3.455 1.180; O 2.022 3.347 4.947; H 1.221 2.927 5.358; H 2.776 3.013 5.457; O 0.168 -3.745 -0.186; H -0.084 -4.475 -0.771; H -0.009 -2.926 -0.705; O -3.293 -4.472 -1.211; H -3.614 -4.261 -0.303; H -2.403 -4.833 -1.080; O -3.060 -1.809 -1.862; H -3.144 -2.784 -1.715; H -3.596 -1.398 -1.145; O -0.212 2.152 5.967; H -0.528 1.561 5.238; H -0.934 2.782 6.115"}], "run_times": ["a search by a learned potential (OrbMol-v2, with a cheap continuum), with single points and forces by B3LYP-D4 in C-PCM water in PySCF, 2 runs (18 to 24 atoms): 397 to 935 s each on 8 vCPUs (Intel Xeon).", "relaxation of the likeliest forms by B3LYP-D4 in C-PCM water, in PySCF (24 atoms): 1,138 s on 16 vCPUs (AMD EPYC).", "a search by a learned potential (OrbMol-v2, with a cheap continuum), with single points by B3LYP-D4 in C-PCM water in PySCF (3 atoms): 18 s on 8 vCPUs (AMD EPYC).", "relaxation of the likeliest forms by B3LYP-D4 in C-PCM water, in PySCF (3 atoms): 17 s on 4 vCPUs (AMD EPYC).", "vibrations by B3LYP-D4 in C-PCM water, in PySCF, 3 runs (2 to 12 atoms): 5 to 323 s each on 4 vCPUs (AMD EPYC, Intel Xeon).", "def2-TZVPD single points in PySCF, in four functionals in SMD water, and in ωB97M-V also in C-PCM and a vacuum, 10 runs (2 to 24 atoms): 5 to 1,368 s each on 4 vCPUs (AMD EPYC).", "vibrations by B3LYP-D4 in C-PCM water, in PySCF, 5 runs (15 to 24 atoms): 151 to 949 s each on 16 vCPUs (AMD EPYC, Intel Xeon).", "a search of outer waters by a learned potential (OrbMol-v2, with a cheap continuum), 4 runs (51 to 60 atoms): 879 to 1,258 s each on 32 vCPUs (AMD EPYC).", "relaxation with outer waters by B3LYP-D4 in C-PCM water, in PySCF (60 atoms): 1,461 s on 32 vCPUs (AMD EPYC).", "vibrations with outer waters by B3LYP-D4 in C-PCM water, in PySCF, 6 runs (51 to 60 atoms): 1,358 to 2,785 s each on 32 vCPUs (AMD EPYC, Intel Xeon).", "def2-TZVPD single points in PySCF, in three functionals in SMD water (60 atoms): 1,730 s on 32 vCPUs (AMD EPYC).", "relaxation of the likeliest forms by B3LYP-D4 in C-PCM water, in PySCF, 2 runs (12 to 18 atoms): 98 to 352 s each on 8 vCPUs (AMD EPYC, Intel Xeon).", "a search for forms with more bound waters by a learned potential (OrbMol-v2, with a cheap continuum), with single points by B3LYP-D4 in C-PCM water in PySCF (18 atoms): 66 s on 8 vCPUs (AMD EPYC).", "relaxation with outer waters by B3LYP-D4 in C-PCM water, in PySCF, 3 runs (51 to 54 atoms): 670 to 1,343 s each on 16 vCPUs (AMD EPYC, Intel Xeon).", "def2-TZVPD single points in PySCF, in three functionals in SMD water, 3 runs (51 to 54 atoms): 1,397 to 1,766 s each on 16 vCPUs (AMD EPYC, Intel Xeon).", "relaxation by B3LYP-D4 in C-PCM water, in PySCF (2 atoms): 17 s on 4 vCPUs (AMD EPYC)."]}